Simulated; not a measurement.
{"material": "Ga0.75Sc0.25N with In on 2.08% of the cation sites, stress-free", "wanted": "its permittivity, stiffness and piezoelectric constants", "series": ["Wurtzites with 1 In on cation sites, in a cell of 48 formula units, stress-free: the host changes", "Ga0.75Sc0.25N with 1 X on cation sites, in a cell of 48 formula units, stress-free: the element X changes", "Ga0.75Sc0.25N with n In on cation sites, in a cell of 48 formula units, stress-free: the number n changes"], "method": "Plane-wave PAW DFT in our DFT code, at 0 K, in a neutral periodic cell of 48 formula units, Ga35Sc12InN48, with a smooth cutoff centred at 570 eV (510 in HSE06). Structures were searched with the learned potential PET-MAD, and relaxed on the forces of r²SCAN+rVV10. The cations are in one fixed quasi-random arrangement. The cell's a and c are relaxed, and it keeps its hexagonal shape. Values in r²SCAN, PBEsol, LDA and HSE06 are each relaxed again in that functional, on its own lattice. Gaps are between the last filled and the first empty level on four k-points that include Γ, after a search for lower electronic states. Optical permittivities and Born charges are by perturbation theory, on k-points that our DFT code refines. The ions' harmonic response, the stiffness and the Berry phases are by finite differences on a shifted 2×2×2 k-mesh, and in HSE06 on those four points.", "definitions": "Permittivities are relative and at fixed strain, stiffnesses are at fixed field, and piezoelectric constants are the proper ones. All are those of one domain, with no part from moving walls, hopping defects or a change of phase. Axis 3 is c, from a cation to the anion that it bonds along c, and the tensors are averaged about it. d33f = e33/C33 and e31f = e31 − e33·C13/C33 are a clamped film's, kt² = e33²/(e33² + ε₀·ε33·C33), and the sound speed is the longitudinal one at open circuit. The effective polar frequency is that at which one vibration with all the Born charges' strength would give the ions' part of the permittivity. The shifts are means along axis 3, for a field or a strain along it, and linearity is tested only there. Coordinations are Hoppe's effective ones.", "known_errors": ["Mean errors of r²SCAN+rVV10 against measurements at room temperature, with marks that were set beforehand: undoped wurtzites' stiffness, 5% on 15 values (mark 10%); undoped wurtzites' piezoelectric constants, 17% on 6 values (mark 20%); undoped wurtzites' static permittivity, 8% on 5 values (mark 15%); d33 in wurtzite alloys other than AlScN, 57% on 4 values (mark 30%), which misses; their gain in d33, 37% on 6 changes with doping (mark 50%); wurtzites' optical permittivity, 12% on 11 values (mark 10%) and 37% on 5 changes with doping (mark 50%), which misses.", "For GaN alone, the sizes were off by these amounts: static permittivity +0 to +1% (2 values); stiffness −2 to +5% (5 values); optical permittivity +1% (1 value).", "Most alloys' measured values are films' or resonators', and laboratories differ by up to about half, so that error may not all be the method's. Strained films, GaN's piezoelectric constants and hosts other than AlN, GaN and ZnO weren't checked against measurements.", "Against denser k-meshes, in three alloys, the semilocal permittivities, stiffnesses and e33 moved by 0.2% at most, and the shears' e by under 2%.", "In 8 polar cells VASP, along our DFT code's patterns of shifts, differed on average by 12.6% in the ions' part of ε33, 1.2% in e33 and 0.3% in C33.", "In 12 nitride alloys, the standard deviation between two or three quasi-random arrangements was 0 to 8% in e33, 1 to 12% in d33f and 0 to 5% in ε33."], "phases": {"wurtzite": {"static_permittivity_33": {"r²SCAN+rVV10": 12.54, "r²SCAN": 12.6, "PBEsol": 13.25, "LDA": 12.86, "HSE06": 12.15}, "static_permittivity_11": {"r²SCAN+rVV10": 10.44, "r²SCAN": 10.51, "PBEsol": 11.04, "LDA": 10.71, "HSE06": 10.09}, "optical_permittivity_33": {"r²SCAN+rVV10": 5.86, "r²SCAN": 5.85, "PBEsol": 6.38, "LDA": 6.26, "HSE06": 5.47}, "optical_permittivity_11": {"r²SCAN+rVV10": 5.71, "r²SCAN": 5.69, "PBEsol": 6.19, "LDA": 6.08, "HSE06": 5.33}, "e33_C_per_m2": {"r²SCAN+rVV10": 1.51, "r²SCAN": 1.42, "PBEsol": 1.47, "LDA": 1.57, "HSE06": 1.44}, "e31_C_per_m2": {"r²SCAN+rVV10": -0.53, "r²SCAN": -0.49, "PBEsol": -0.51, "LDA": -0.55, "HSE06": -0.49}, "e15_C_per_m2": {"r²SCAN+rVV10": -0.28, "r²SCAN": -0.26, "PBEsol": -0.27, "LDA": -0.3, "HSE06": -0.26}, "d33_pm_per_V": {"r²SCAN+rVV10": 8.9, "r²SCAN": 8.2, "PBEsol": 9.2, "LDA": 9.5, "HSE06": 8.2}, "d31_pm_per_V": {"r²SCAN+rVV10": -3.6, "r²SCAN": -3.3, "PBEsol": -3.8, "LDA": -3.9, "HSE06": -3.3}, "d15_pm_per_V": {"r²SCAN+rVV10": -3.6, "r²SCAN": -3.2, "PBEsol": -3.7, "LDA": -3.9, "HSE06": -3.2}, "d33f_pm_per_V": {"r²SCAN+rVV10": 5.64, "r²SCAN": 5.31, "PBEsol": 5.77, "LDA": 5.85, "HSE06": 5.31}, "e31f_C_per_m2": {"r²SCAN+rVV10": -1.2, "r²SCAN": -1.11, "PBEsol": -1.17, "LDA": -1.28, "HSE06": -1.12}, "thickness_coupling_kt2_percent": {"r²SCAN+rVV10": 7.1, "r²SCAN": 6.3, "PBEsol": 6.7, "LDA": 7.4, "HSE06": 6.7}, "C33_GPa": {"r²SCAN+rVV10": 268, "r²SCAN": 268, "PBEsol": 254, "LDA": 268, "HSE06": 272}, "C11_GPa": {"r²SCAN+rVV10": 298, "r²SCAN": 296, "PBEsol": 283, "LDA": 300, "HSE06": 304}, "C12_GPa": {"r²SCAN+rVV10": 141, "r²SCAN": 136, "PBEsol": 134, "LDA": 145, "HSE06": 137}, "C13_GPa": {"r²SCAN+rVV10": 120, "r²SCAN": 116, "PBEsol": 115, "LDA": 125, "HSE06": 117}, "C44_GPa": {"r²SCAN+rVV10": 80, "r²SCAN": 80, "PBEsol": 74, "LDA": 78, "HSE06": 83}, "sound_speed_along_c_km_per_s": {"r²SCAN+rVV10": 7.31, "r²SCAN": 7.3, "PBEsol": 7.11, "LDA": 7.23, "HSE06": 7.36}, "gap_eV": {"r²SCAN+rVV10": 2.75, "r²SCAN": 2.75, "PBEsol": 2.31, "LDA": 2.51, "HSE06": 3.54}, "lattice_constants_A": {"r²SCAN+rVV10": [3.273, 5.207], "r²SCAN": [3.279, 5.221], "PBEsol": [3.274, 5.211], "LDA": [3.244, 5.163], "HSE06": [3.279, 5.215]}, "what_explains_them_in_r²SCAN+rVV10": {"c_over_a": 1.591, "mean_u": 0.3833, "least_and_most_buckling_of_a_column_A": [0.47, 0.66], "volume_per_cation_site_A3": 24.15, "density_g_per_cm3": 5.396, "by_element": {"Ga": {"coordination": 4.0, "bond_A": 1.956, "bader_charge_e": 1.65, "born_charge_11_33_e": [2.69, 2.79], "shift_against_N_pm_per_MV_per_cm": 0.26, "shift_against_N_pm_per_percent_of_strain": 0.81}, "Sc": {"coordination": 4.0, "bond_A": 2.076, "bader_charge_e": 1.89, "born_charge_11_33_e": [3.01, 3.29], "shift_against_N_pm_per_MV_per_cm": 0.41, "shift_against_N_pm_per_percent_of_strain": 2.31}, "In": {"coordination": 4.0, "bond_A": 2.122, "bader_charge_e": 1.53, "born_charge_11_33_e": [2.74, 2.86], "shift_against_N_pm_per_MV_per_cm": 0.34, "shift_against_N_pm_per_percent_of_strain": 1.57}, "N": {"coordination": 3.9, "bond_A": 1.982, "bader_charge_e": -1.71, "born_charge_11_33_e": [-2.78, -2.92]}}, "largest_shear_stress_that_the_held_shape_leaves_GPa": 0.2, "effective_polar_frequency_11_33_per_cm": [541, 480], "ions'_part_of_the_permittivity_33": {"linear": 6.68, "between fields of ±1 MV/cm": 6.68}, "with_the_ions_clamped": {"e33_C_per_m2": -0.88, "C33_GPa": 381}, "ions'_part_of_e33_C_per_m2": {"linear": 2.39, "between strains of ±0.5%": 2.39}}}}, "changes": {"from": "GaN with Sc on 25% of the cation sites, stress-free", "the wurtzite phase's static permittivity along c": {"r²SCAN+rVV10": 0.04, "r²SCAN": 0.03, "PBEsol": 0.04, "LDA": 0.04, "HSE06": 0.02, "methods_agree_on_the_sign": "too close to tell"}, "the wurtzite phase's e33, in C/m²": {"r²SCAN+rVV10": -0.01, "r²SCAN": -0.01, "PBEsol": -0.01, "LDA": -0.01, "HSE06": -0.01, "methods_agree_on_the_sign": "too close to tell"}, "the wurtzite phase's d33 with its plane clamped, in pm/V": {"r²SCAN+rVV10": 0.0, "r²SCAN": 0.01, "PBEsol": -0.01, "LDA": -0.02, "HSE06": -0.02, "methods_agree_on_the_sign": "too close to tell"}, "the wurtzite phase's thickness coupling kt², in %": {"r²SCAN+rVV10": -0.1, "r²SCAN": -0.1, "PBEsol": -0.1, "LDA": -0.1, "HSE06": 0.0, "methods_agree_on_the_sign": "too close to tell"}, "the wurtzite phase's C33, in GPa": {"r²SCAN+rVV10": -1, "r²SCAN": -2, "PBEsol": -2, "LDA": -1, "HSE06": -1, "methods_agree_on_the_sign": "too close to tell"}}, "r²SCAN+rVV10_structure_of_the_wurtzite_phase": {"cell_A": [[9.819, 0.0, 0.0], [0.0, 11.338, 0.0], [0.0, 0.0, 10.414]], "fractional_positions": {"Ga": "0.9988 0.0039 0.0002; 0.1635 0.2505 0.0010; 0.9995 0.1641 0.2509; 0.1642 0.4092 0.2487; 0.9948 0.0009 0.5015; 0.1566 0.2522 0.5012; 0.9957 0.1686 0.7514; 0.1615 0.4154 0.7523; 0.9989 0.4954 0.9960; 0.1603 0.9210 0.2548; 0.9960 0.4967 0.5071; 0.1599 0.7527 0.5095; 0.9924 0.6643 0.7500; 0.1608 0.9210 0.7485; 0.3322 0.1724 0.2593; 0.5027 0.4119 0.2547; 0.5076 0.2494 0.5010; 0.3331 0.4971 0.0051; 0.5012 0.7485 0.9969; 0.5057 0.9204 0.2545; 0.5085 0.7509 0.5036; 0.5029 0.9145 0.7473; 0.8350 0.2481 0.9999; 0.6678 0.1631 0.2557; 0.6725 0.9984 0.5034; 0.8340 0.2492 0.5032; 0.6735 0.1649 0.7485; 0.8357 0.4159 0.7527; 0.6664 0.5019 0.9983; 0.8344 0.7503 0.9969; 0.8344 0.9220 0.2523; 0.6752 0.5014 0.5042; 0.8329 0.7512 0.5055; 0.6742 0.6700 0.7524; 0.8385 0.9168 0.7494", "Sc": "0.1596 0.7517 0.9877; 0.3303 0.0009 0.0073; 0.5024 0.2538 0.0016; 0.3332 0.9965 0.4851; 0.3293 0.1644 0.7400; 0.5047 0.4181 0.7431; 0.3333 0.6722 0.2461; 0.3289 0.4966 0.4889; 0.3344 0.6668 0.7431; 0.6716 0.9961 0.9949; 0.8328 0.4105 0.2468; 0.6665 0.6704 0.2455", "In": "0.0010 0.6674 0.2523", "N": "0.9995 0.0026 0.1896; 0.1652 0.2455 0.1907; 0.9968 0.1646 0.4394; 0.1502 0.4119 0.4354; 0.9978 0.0050 0.6888; 0.1520 0.2545 0.6878; 0.9991 0.1688 0.9402; 0.1668 0.4156 0.9412; 0.0080 0.4916 0.1814; 0.1695 0.7652 0.1847; 0.9982 0.6637 0.4572; 0.1503 0.9121 0.4413; 0.9989 0.4992 0.6948; 0.1536 0.7549 0.6995; 0.9868 0.6568 0.9373; 0.1582 0.9265 0.9346; 0.3331 0.0043 0.2152; 0.5015 0.2466 0.2030; 0.3312 0.1800 0.4494; 0.5144 0.4142 0.4450; 0.3330 0.9875 0.6866; 0.5113 0.2432 0.6886; 0.3269 0.1717 0.9402; 0.5000 0.4262 0.9417; 0.3330 0.4891 0.1987; 0.5000 0.7631 0.1838; 0.3323 0.6787 0.4514; 0.5158 0.9119 0.4410; 0.3228 0.4931 0.6859; 0.5140 0.7518 0.6899; 0.3386 0.6606 0.9466; 0.4972 0.9094 0.9342; 0.6676 0.0020 0.1957; 0.8327 0.2369 0.1877; 0.6706 0.1636 0.4440; 0.8343 0.4145 0.4472; 0.6711 0.9988 0.6933; 0.8339 0.2512 0.6909; 0.6752 0.1692 0.9348; 0.8316 0.4138 0.9428; 0.6585 0.4962 0.1853; 0.8320 0.7640 0.1827; 0.6710 0.6654 0.4457; 0.8344 0.9154 0.4414; 0.6810 0.5076 0.6916; 0.8347 0.7534 0.6921; 0.6688 0.6678 0.9424; 0.8463 0.9118 0.9354"}}, "run_times": ["one phase's search with PET-MAD, and its r²SCAN+rVV10 relaxations in our DFT code, 2 runs (96 atoms): 136 to 178 s each on 8 vCPUs (AMD EPYC).", "r²SCAN+rVV10 relaxations and responses to fields and strains, for 1 phase, in our DFT code (96 atoms): 132 s on one H200.", "the phases relaxed again in r²SCAN, in our DFT code, with steps from PET-MAD (96 atoms): 85 s on 8 vCPUs (AMD EPYC).", "r²SCAN relaxations and responses to fields and strains, for 1 phase, in our DFT code (96 atoms): 70 s on one H200.", "the phases relaxed again in PBEsol, in our DFT code, with steps from PET-MAD (96 atoms): 53 s on 8 vCPUs (AMD EPYC).", "PBEsol relaxations and responses to fields and strains, for 1 phase, in our DFT code (96 atoms): 67 s on one H200.", "the phases relaxed again in LDA, in our DFT code, with steps from PET-MAD (96 atoms): 78 s on 8 vCPUs (AMD EPYC).", "LDA relaxations and responses to fields and strains, for 1 phase, in our DFT code (96 atoms): 61 s on one H200.", "HSE06 relaxations and responses to fields and strains, for 1 phase, in our DFT code (96 atoms): 212 s on one H200."]}